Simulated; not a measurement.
{"step": "SiClOCH(CH2N(CH3)2)(CH3)* → SiOCH(CH2N(CH3)2)(CH3)* + Cl*", "face": "NiSi₂(111)", "about": "Part of a network of reactions for the thermal atomic layer deposition of NiSi2 on itself. The slab was cut from the crystal at rev-vdW-DF2's lattice (a = 5.437 Å), and is 10.9 Å thick, with its lowest 50% of atoms held and Si outermost. In rev-vdW-DF2 it had the lowest surface energy of 18 endings of 9 low-index faces that aren't polar, each in its smallest cell, at chemical potentials midway between those of the film's equilibria with its two neighbouring solids. In rev-vdW-DF2's tests of this slab with Cl, CO and an adatom, a finer k-mesh than the energies' moved an energy of adsorption by up to 0.02 eV (2.5%), a wider cell (where the site was the same) by 0.009 eV (1.1%), and more held layers by 0.01 eV (1.2%), where the percentages are of those energies' mean size.", "method": "Plane-wave PAW DFT in our DFT code. rev-vdW-DF2 made the structures and vibrations, from starts that learned potentials proposed, and r²SCAN+rVV10, optB88-vdW and RPBE are single points on those structures. optB88-vdW is close kin to rev-vdW-DF2, so their agreement shows little, and RPBE has no dispersion, so it binds large fragments too weakly. A star marks what is adsorbed. Each fragment is alone in its cell on a clean face, where a film that grows is crowded and rough. Energies are electronic, with no zero-point energy unless they say so. The slab is Ni36Si72, with its lowest 54 atoms held, in a cell of 1.15 nm² by 30 Å, with a dipole correction. Its k-mesh is 2×2 shifted for structures and 3×3 shifted for energies, which are extrapolated from a Gaussian smearing of 0.2 eV. Each energy had a search for lower electronic states. rev-vdW-DF2's also tested for a magnet, and the other methods have spin only where it found one. Wavenumbers are with the slab held still, so by the reduced mass the stretch of a bond to one of its atoms is too low, by up to about half where that atom is much the lighter. Reactants and products are each at their lowest found, and apart, from runs that aren't among those timed here. Atoms count as bonded within 1.22 times the sum of their covalent radii plus 0.1 Å, and hollows of different stacking aren't told apart.", "search": "The learned potential PET-MAD began 18 scans and 40 guesses with the bonds half made, and refined the lowest, which it also tried at 24 other places. Another learned potential climbed from 32 copies of the lowest tops. DFT tried 2 of the lowest paths, and a lower one may exist. Moves between sites and conformers are taken to be faster than the step. One calculator jumped between all these structures, which is the likely cause of any warning on its trajectory's energy.", "known_errors": ["Against 15 barriers of small molecules on Ru, Rh, Ir and NiAl, derived from measurements (three are those of functionals that match molecular beams, one of them RPBE), the mean absolute error was 0.41 eV (46% of the mean size) in rev-vdW-DF2, 0.50 (55%) in r²SCAN+rVV10, 0.35 (39%) in optB88-vdW and 0.16 (18%) in RPBE. On average rev-vdW-DF2 put the 7 from the gas 0.56 eV (77%) too low, the 5 splittings on the surface 0.29 eV (31%) too low and the 3 recombinations 0.28 eV (22%) too high. In rev-vdW-DF2, 29 differences between them of over 0.2 eV (0.87 on average) were 58% off, and 86% had the right sign. So rev-vdW-DF2 missed our pass mark (0.2 eV and 25%, with differences under 50% off and 85% right in sign). RPBE met it. Trends between faces are barely tested. No measured case had a halogen, a precursor or a large ligand, or was on Mo or a silicide.", "A random 162 steps were searched again on PET-MAD alone, about three times as hard and from another seed. In rev-vdW-DF2 its top was over 0.1 eV lower (about 14% of a typical barrier) in 24, and that much higher in 11. Only 10 of the lower ones were converged saddles that lead to the products, and those were at most 0.5 eV lower.", "As a test of the program alone, VASP made r²SCAN+rVV10 single points on the same structures for 1099 steps of smaller fragments without spin. Its barriers differed from our DFT code's by a mean 0.004 eV (0.6% of their mean size), and by at most 0.03."], "outcome": "The top is a saddle that was converged on DFT's forces, with a negative curvature along its mode. DFT relaxations from its two sides gave the structures before and after it. Those could stop at 0.05 eV/Å, so either may be a shelf and no true minimum.", "top_above_the_reactants_eV": {"rev-vdW-DF2": 0.25, "r²SCAN+rVV10": 0.34, "optB88-vdW": 0.24, "RPBE": 0.18, "range": "0.16 eV, 63% of their mean size (0.10 eV without RPBE)"}, "reaction_energy_eV": {"rev-vdW-DF2": -0.18, "r²SCAN+rVV10": -0.16, "optB88-vdW": -0.2, "RPBE": -0.2, "range": "0.04 eV, 22% of their mean size (0.04 eV without RPBE)", "signs": "agree"}, "rates": {"about": "By transition-state theory, at kT/h over the highest in free energy of the top and the two sides, with no tunnelling, diffusion or count of equivalent paths. Where two fragments meet, a constant is per site, and is to be multiplied by both coverages. The adsorbate's atoms vibrate harmonically on a rigid slab, with imaginary modes and those under 50 cm⁻¹ raised to that, which understates the entropy of what is loosely bound.", "°C": [200, 300, 400], "forward": {"rev-vdW-DF2_zero_point_change_to_the_top_eV": -0.01, "rev-vdW-DF2_prefactor_over_the_top_at_300_°C_per_s": "7.7e+12", "log10_rate_constant_per_s": {"rev-vdW-DF2": [10.2, 10.7, 11.1], "r²SCAN+rVV10": [9.2, 9.9, 10.4], "optB88-vdW": [10.4, 10.9, 11.2], "RPBE": [10.9, 11.3, 11.6], "range": [1.7, 1.4, 1.2], "range_without_RPBE": [1.2, 1.0, 0.8]}}, "backward": {"rev-vdW-DF2_zero_point_change_to_the_top_eV": 0.02, "rev-vdW-DF2_prefactor_over_the_top_at_300_°C_per_s": "3.4e+12", "log10_rate_constant_per_s": {"rev-vdW-DF2": [7.7, 8.6, 9.2], "r²SCAN+rVV10": [7.0, 8.0, 8.6], "optB88-vdW": [7.7, 8.6, 9.2], "RPBE": [8.3, 9.0, 9.5], "range": [1.3, 1.0, 0.9], "range_without_RPBE": [0.7, 0.6, 0.6]}}}, "in_rev-vdW-DF2": {"apart": {"SiClOCH(CH2N(CH3)2)(CH3)*": "N to 1 Si; O to 1 Si; Si to 1 Ni and 2 Si", "SiOCH(CH2N(CH3)2)(CH3)*": "N to 1 Si; O to 1 Si; Si to 1 Ni and 2 Si", "Cl*": "Cl to 1 Si"}, "along_the_path": {"before": {"eV_against_the_top_on_the_structures_mesh": -0.1, "parting_Si20–Cl21_Å": 2.16, "bonded": "N to 1 Si; Si to 2 Si"}, "top": {"eV_against_the_top_on_the_structures_mesh": 0.0, "parting_Si20–Cl21_Å": 2.43, "bonded": "N to 1 Si; Si to 2 Si; Cl to 1 Si"}, "after": {"eV_against_the_top_on_the_structures_mesh": -0.32, "parting_Si20–Cl21_Å": 3.54, "bonded": "N to 1 Si; Si to 1 Ni and 2 Si; Cl to 1 Si"}}, "at_the_top": {"bonds_to_the_slab_Å": {"N10–Si(s)": [2.12], "Si20–Si(s)": [2.4, 2.41], "Cl21–Si(s)": [2.5]}, "own_bonds_Å": {"C1–C5": 1.53, "C5–C7": 1.53, "C7–N10": 1.52, "N10–C11": 1.49, "N10–C15": 1.49, "C5–O19": 1.43, "O19–Si20": 1.66, "Si20–Cl21": 2.43}, "bader_charge_e": -0.35, "bader_charges_e": {"C1": 0.02, "C5": 0.52, "C7": 0.25, "N10": -1.08, "C11": 0.28, "C15": 0.27, "O19": -1.35, "Si20": 1.1, "Cl21": -0.65}, "work_function_eV": {"clean": 4.74, "with_it": 3.63}, "largest_move_of_a_slab_atom_Å": 0.15, "wavenumbers_cm-1": "95i 63 74 76 80 110 128 138 176 186 201 229 243 274 280 301 309 343 352 431 446 485 544 673 765 868 883 932 967 992 1051 1067 1091 1112 1144 1165 1209 1275 1295 1339 1348 1363 1382 1404 1418 1422 1427 1435 1444 1447 1449 2911 2924 2932 2945 2955 2997 3000 3011 3027 3031 3033 3062", "structure_Å": "C1 0.00 0.00 4.00; H2 -0.58 -0.30 3.11; H3 -0.64 0.62 4.64; H4 0.27 -0.91 4.55; C5 1.24 0.79 3.60; H6 1.83 1.03 4.50; C7 2.08 -0.04 2.63; H8 1.47 -0.23 1.73; H9 2.26 -1.02 3.09; N10 3.42 0.51 2.19; C11 3.74 1.88 2.67; H12 3.69 1.92 3.77; H13 4.76 2.11 2.34; H14 3.05 2.61 2.24; C15 4.51 -0.40 2.65; H16 4.30 -1.42 2.30; H17 5.46 -0.06 2.22; H18 4.56 -0.38 3.75; O19 0.88 2.06 3.04; Si20 0.12 2.43 1.62; Cl21 -1.87 3.56 2.42; Si(s) 3.38 0.57 0.07; Si(s) -0.50 0.70 0.07; Si(s) 1.32 3.85 0.09; Si(s) -2.43 3.92 0.01"}}, "run_times": ["a search for a fragment's poses with the learned potential PET-MAD (129 atoms): 1,541 s on 16 vCPUs (Intel Xeon).", "a search for a step's saddles with the learned potential PET-MAD (129 atoms): 2,549 s on 16 vCPUs (AMD EPYC).", "rev-vdW-DF2 search for a saddle and its ends in our DFT code, with the learned potential PET-MAD choosing the steps (129 atoms): 1,087 s on 16 vCPUs (AMD EPYC).", "rev-vdW-DF2 relaxation of a slab in our DFT code (108 atoms): 33 s on 16 vCPUs (AMD EPYC).", "rev-vdW-DF2 single point on a slab in our DFT code, with a search for lower electronic states, 3 runs (108 to 129 atoms): 26 to 361 s each on 16 vCPUs (AMD EPYC).", "r²SCAN+rVV10 single point on a slab in our DFT code, with a search for lower electronic states, 2 runs (108 to 129 atoms): 154 to 271 s each on 16 vCPUs (AMD EPYC).", "optB88-vdW single point on a slab in our DFT code, with a search for lower electronic states, 2 runs (108 to 129 atoms): 47 to 80 s each on 16 vCPUs (AMD EPYC).", "RPBE single point on a slab in our DFT code, with a search for lower electronic states, 2 runs (108 to 129 atoms): 34 to 130 s each on 16 vCPUs (AMD EPYC, Intel Xeon).", "searches for saddles and their ends with a learned potential, and not DFT (129 atoms): 9 s on one shared H100.", "rev-vdW-DF2 force constants of an adsorbate by finite differences in our DFT code, 4 runs (129 atoms): 889 to 1,887 s each on 16 vCPUs (AMD EPYC, Intel Xeon)."]}